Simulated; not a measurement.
{"formula": "NaSn2(PO4)3", "space_group": "R-3", "property": "Seebeck coefficient against doping and temperature", "of": {"carriers": "holes"}, "method": {"name": "Boltzmann equation at a constant relaxation time, on r²SCAN's bands with spin–orbit coupling", "program": "The DFT code and BoltzTraP2 26.3.1", "known_error": "In our only tests with gaps over 1 eV in r²SCAN, on three oxides and TiCoSb, whose gaps reach 2.2 eV, it fell short of all 14 measured coefficients, typically by a third."}, "notes": ["BoltzTraP2 interpolated the bands from 62 k-points that symmetry leaves distinct, and misses further points near the edges by about 3 meV.", "Each mass is that of one parabolic band with as many holes and the same conductivity or Seebeck coefficient.", "The values without an axis are for grains of all orientations side by side.", "While one sign of carrier conducts, the coefficient depends on how the relaxation time changes with energy, and not on its length. The second set of values has scattering in proportion to the density of states, which in doped crystals missed measurements by more, nearly always falling short, and sometimes had the wrong sign.", "Doping only moves the Fermi level in the static crystal's bands, which is crude at 10²¹ per cm³. Phonon drag and polarons are left out, and whether the crystal can be so doped or so heated isn't calculated.", "The remaining notes are on the crystal's structure and ground state.", "The gap in r²SCAN is typically 20 to 30% too narrow, by our tests."], "caution": "Some of these results are doubtful; see the notes after them.", "values": {"net_doping_per_cm3": [1e+18, 1e+19, 1e+20, 1e+21], "seebeck_coefficient_microvolt_per_K": {"300 K": [750, 552, 353, 151], "600 K": [815, 617, 418, 222], "900 K": [859, 660, 462, 265]}, "seebeck_coefficient_with_scattering_by_density_of_states_microvolt_per_K": {"300 K": [742, 543, 345, 145], "600 K": [805, 606, 408, 211], "900 K": [848, 650, 452, 255]}, "seebeck_coefficient_by_axis_microvolt_per_K": {"a": {"300 K": [744, 546, 347, 145], "600 K": [810, 612, 413, 217], "900 K": [857, 658, 460, 264]}, "c": {"300 K": [757, 559, 360, 159], "600 K": [821, 623, 424, 228], "900 K": [861, 663, 464, 267]}}, "conductivity_over_relaxation_time_1e18_per_ohm_m_s": {"300 K": [0.0021, 0.021, 0.21, 1.8], "600 K": [0.0012, 0.012, 0.12, 1.1], "900 K": [0.00087, 0.0087, 0.086, 0.82]}, "conductivity_over_relaxation_time_by_axis_1e18_per_ohm_m_s": {"a": {"300 K": [0.0018, 0.018, 0.18, 1.5], "600 K": [0.00097, 0.0097, 0.096, 0.86], "900 K": [0.00069, 0.0069, 0.068, 0.64]}, "c": {"300 K": [0.0028, 0.028, 0.28, 2.4], "600 K": [0.0017, 0.017, 0.16, 1.5], "900 K": [0.0012, 0.012, 0.12, 1.2]}}, "fermi_level_below_the_valence_band_top_eV": {"300 K": [-0.19, -0.13, -0.07, 0.0], "600 K": [-0.42, -0.3, -0.18, -0.06], "900 K": [-0.67, -0.49, -0.31, -0.12]}, "conductivity_mass_in_electron_masses": {"300 K": [13, 13, 13, 16], "600 K": [24, 24, 24, 26], "900 K": [32, 32, 33, 35]}, "seebeck_mass_in_electron_masses": {"300 K": [7.3, 7.3, 7.2, 6.2], "600 K": [6.0, 6.0, 6.0, 5.8], "900 K": [5.6, 5.6, 5.6, 5.5]}, "highest_power_factor_over_relaxation_time_1e10_W_per_m_K2_s": {"300 K": 4.5, "600 K": 5.3, "900 K": 5.8}, "doping_at_that_power_factor_per_cm3": {"300 K": 6e+20, "600 K": 1e+21, "900 K": 1e+21}, "seebeck_coefficient_at_that_power_factor_microvolt_per_K": {"300 K": 199, "600 K": 222, "900 K": 265}, "gap_of_these_bands_eV": 4.59}, "structure": {"cell": {"a": 8.577, "c": 22.447}, "sites": [["Na", "3a", 0, 0, 0], ["Na", "3b", 0, 0, 0.5], ["Sn", "6c", 0, 0, 0.1451], ["Sn", "6c", 0, 0, 0.3531], ["P", "18f", 0.0011, 0.2928, 0.7498], ["O", "18f", 0.0037, 0.8032, 0.1925], ["O", "18f", 0.0131, 0.1872, 0.0862], ["O", "18f", 0.0488, 0.2179, 0.6953], ["O", "18f", 0.0569, 0.2049, 0.4113]], "relaxed_in": "r²SCAN", "starting_structure": "a calculated one from the Materials Project"}, "ground_state": {"method": "r²SCAN", "program": "dft", "energy_above_hull_meV_per_atom": 0, "magnetic_order": "none"}, "notes_on_the_results": {"notes": ["The holes are so heavy that they may hop rather than move in bands, which the calculation assumes.", "The bands have a gap of 4.59 eV, against a gap of 4.58 eV without spin–orbit coupling.", "Within 0.3 eV of their top, the valence bands have maxima at a point near k = (0.4, −0.15, 1.35) (one valley), at the zone-boundary point k = (0, 0, 1.5) (one valley, 0.06 eV lower), at a point near k = (0.05, 0.37, 0.13) (one valley, 0.16 eV lower) and at Γ (one valley, shared by 2 bands, 0.19 eV lower). Here k is in the reciprocal axes of the conventional cell. Valleys with a barrier of under 15 meV between them count as one.", "The highest power factor is sought among the dopings of 10¹⁷ to 10²¹ per cm³ that give the coefficient the carriers' own sign, and leave the Fermi level within 0.5 eV of the gap. At 600 and 900 K it is still rising at one of those limits."]}, "run_times": {"this_property": ["r²SCAN+SOC single point with band energies, 3 runs (36 atoms, 25 k-points): from 15 s (bands at 17 k-points) to 2.0 min (bands at 67 k-points) on 16 vCPUs, summing to 2.9 min.", "BoltzTraP2, band interpolation and Boltzmann transport (36 atoms, 20 bands, 62 irreducible k-points): 4 s on 4 vCPUs (AMD EPYC).", "BoltzTraP2, band interpolation and search for valleys (36 atoms, 20 bands, 62 irreducible k-points): 1 s on 4 vCPUs (AMD EPYC).", "Together these used 46 vCPU-minutes."]}}